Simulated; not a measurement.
{"property": "capture of carriers at a defect's level", "host": "wurtzite AlN", "formula": "AlN", "space_group": "P6_3mc", "defect": "Y on a site of Al next to Y on a site of Al", "symbol": "Y_Al–Y_Al", "level": "(0/-1)", "series": ["Capture at the levels of Y_Al–Y_Al in wurtzite AlN", "Capture at the (0/-1) level of Y_Al in wurtzite AlN, alone and with a neighbouring defect"], "method": "Every value is calculated by DFT, and not measured, in our plane-wave PAW DFT code. Each is under its method's name: the screened hybrid HSE06; DD-r²SCAN, which is r²SCAN with a share of 1/ε∞ = 0.236 of unscreened exact exchange; the middle-range hybrid HISS; or plain r²SCAN, whose gap is too narrow. The cell has 160 sites, on r²SCAN's lattice, with one mean-value k-point and smooth cutoffs centred on 480 eV (HSE06 and HISS) and 510 eV (DD-r²SCAN and r²SCAN). Each charge's start came from a search of many sites, shapes and spins in r²SCAN and HSE06, on an earlier build. HSE06 relaxed those starts. To find two states that a downhill path joins, one charge's structure is then given the other charge and relaxed. Each method relaxed both states at those spins, and followed each along the line through the minima, with closed shells kept unpolarised. Lower electronic states were searched for at both minima's structures, and not at the other points. The points take a looser SCF tolerance than the default, which moved a test's energy by under 0.2 meV. Where the carrier leaves its orbital on the defect, the difference of the two curves is extended as a straight line. Levels have Kumagai and Oba's correction (Phys. Rev. B 89, 195205), and count from that method's own band edges. The ions beyond the cell are added, as a second vibration that a point charge displaces, to the relaxation energies, Huang–Rhys factors, light, barriers and cross-sections. Cross-sections follow Alkauskas, Yan and Van de Walle (Phys. Rev. B 90, 075202), on each method's anharmonic curves. All take HSE06's electron–phonon coupling with the bands within 26 meV of the edge, uncorrected for the cell's charge, and a point charge's Sommerfeld factor at HSE06's harmonic mean mass. That analysis is by our own code. There is no spin–orbit coupling, dispersion term, vibrational entropy or narrowing of the gap by vibrations.", "lab_check": {"result": "This kind missed most of the marks that were set before it was compared with measurements. Only its levels passed. The figures are HSE06's, mostly for Si, Ge and GaN, and no gate oxide or silicon nitride was checked.", "levels": "Passed in HSE06 and DD-r²SCAN, and missed in the other two. 55 of 57 were found, and missed by 0.13 eV on average (10% of the gap), and by up to 0.67. DD-r²SCAN's missed by 0.13, HISS's by 0.18 and r²SCAN's by 0.28. Differences within a host missed by 0.14 eV, which is 90% of their mean size, though those over 0.2 eV had the right sign in 93% of pairs. The only three in oxides (Ga₂O₃ and ZnO) were all about 0.4 eV too shallow (34 to 71% of their depth). HSE06's gaps of GaN and AlN are 8% too narrow, and the other hybrids' 5 to 16% too wide. Oxides' gaps may be further off.", "relaxation_energies": "Missed. 20 were too large by 0.17 eV on average (53% of the measured mean), as an offset and not a factor, and the other hybrids' were larger still. In GaN about 0.07 eV of that comes from how the measured ones are defined. Changes within a host were good to 28%, and those over 0.1 eV had the right sign in 96% of pairs. Ten phonon energies were 37% too low, largely as they leave out the ions beyond the cell.", "light": "Missed. All 16 energies were too low, by 0.45 eV on average (17%; DD-r²SCAN's missed by 12% and HISS's by 11%) and by up to 1.3 in ZnO, though changes over 0.2 eV within a host all had the right sign. Ten widths in GaN were within 11% on average, but their order was unreliable.", "cross_sections": "Missed badly. 30 of 44 got a value. The 16 that release under three times their relaxation energy were off by a median factor of 10, and by up to 10⁵. The other 14 were off by a median factor of about 6,000, and by up to 10¹⁰ or more, nearly all too low, as were all 7 at attractive centres.", "barriers": "Missed. The cross-sections' own had a value for only 11, which missed by 0.02 eV on average, or as much as their size. Of the 16 classical barriers on the curves, 8 were under 0.1 eV, and the rest were 0.12 to 2.3 eV. So a high barrier or a small cross-section here doesn't show that the real capture is slow."}, "known_error": "A random sample, of 69 levels of 25 defects, was repeated in HSE06 in a cell about twice as large, at one k-point. In gaps over 2 eV the levels moved by 0.3% of the gap on average, the relaxation energies by 1.5% of their mean and the barriers by 5% of theirs. In narrower gaps those were 1.3%, 7% and 27%, the last mostly in a few cases. Cross-sections typically moved under twofold, but at worst by over 10⁵ (in Ge). By the later, fuller set of those repeats, about one in nine distances between the minima, and one in seven Huang–Rhys factors, moved by 10% or more. Searching 26 crossings in all coordinates changed their barriers by about 20% of their mean, and lowered 5 by over 0.1 eV. In a small cell, VASP's HSE06 repeated 172 sums of the two relaxation energies to 0.3% of their mean in the wider gaps, and to 0.5% in the narrower. In one more it ended in another electronic state, and was 55% higher. A barrier that rests on an extended curve is rough. Searching 61 defects again, with three times the random moves, found a lower state at 7 of their 183 stable charges (4%).", "definitions": "Q is the mass-weighted distance along the straight line from the higher charge's minimum (x = 0) to the lower's (x = 1). A charge's relaxation energy is its energy at the other's structure above its own minimum. Its phonon energy is from the cell's curvature along Q about that minimum, and its Huang–Rhys factor counts the phonons in its relaxation. A barrier on the curves is the least classical energy at which the two states meet, with the carrier at its band's edge. Tunnelling or a crossing off the line can make a real activation energy far lower, and a repulsive centre's field adds to it. Marcus's is (released − λ)²/4λ, for the mean relaxation energy λ, where the two are within twofold. A capture is inverted if it releases more than the final charge's relaxation energy. Light's energies are vertical ones, between the level and that band's edge. They're given where they lie in the gap and both charges keep the carrier on the defect, and don't show that it glows. A width is at half height, for a Gaussian. It takes one vibration along the line for all those in the cell, and so is narrower than they would give wherever soft and stiff ones both take part. A cross-section is for direct capture by many phonons alone, into one final structure, and is the coefficient over √(3kT/m), with the density-of-states mass. It leaves out capture through excited or hydrogen-like states, other vibrations, Auger capture and light, so a real one can be far larger. The carrier is taken to be in its band, though many oxides trap holes by themselves. A host's atom between the sites, with an empty site beside it, has sometimes just swung aside by about 1 Å, with its bonds whole. A small v is a vacancy.", "notes_with_values_in_HSE06_unless_they_name_another_method": ["Some of these results are doubtful; see the notes after them."], "band_gap_eV": {"HSE06": 5.59, "DD-r²SCAN": 6.65, "HISS": 6.62, "r²SCAN": 4.91}, "level_above_valence_band_eV": {"HSE06": 5.46, "DD-r²SCAN": 5.99, "HISS": 6.03, "r²SCAN": 4.85}, "distance_between_the_minima_u½Å": {"HSE06": 2.08, "DD-r²SCAN": 2.12, "HISS": 2.1, "r²SCAN": 2.09}, "longest_move_of_an_atom_Å": {"HSE06": 0.15, "DD-r²SCAN": 0.15, "HISS": 0.15, "r²SCAN": 0.15}, "part_of_each_relaxation_energy_from_ions_beyond_the_cell_eV": 0.2, "states": [{"charge": 0, "net_spin_μB": 0, "structure_in_HSE06": "One Y lies on a 4-fold site of Al, with 5 N at 2.15 to 3.08 Å. One Y lies on a 4-fold site of Al, with 5 N at 2.14 to 2.78 Å. Those two atoms are 3.27 Å apart.", "relaxation_energy_eV": {"HSE06": 0.93, "DD-r²SCAN": 1.02, "HISS": 1.03, "r²SCAN": 0.93}, "phonon_energy_meV": {"HSE06": 37, "DD-r²SCAN": 39, "HISS": 39, "r²SCAN": 37}, "Huang_Rhys_factor": {"HSE06": 21.0, "DD-r²SCAN": 23.0, "HISS": 23.0, "r²SCAN": 21.0}}, {"charge": -1, "net_spin_μB": 1, "structure_in_HSE06": "One Y lies on a 4-fold site of Al, with 5 N at 2.16 to 3.02 Å. One Y lies on a 4-fold site of Al, with 5 N at 2.14 to 2.81 Å. Those two atoms are 3.09 Å apart.", "relaxation_energy_eV": {"HSE06": 0.7, "DD-r²SCAN": 0.84, "HISS": 0.81, "r²SCAN": 0.74}, "phonon_energy_meV": {"HSE06": 36, "DD-r²SCAN": 39, "HISS": 39, "r²SCAN": 37}, "Huang_Rhys_factor": {"HSE06": 16.0, "DD-r²SCAN": 18.0, "HISS": 17.0, "r²SCAN": 16.0}}], "electron_capture": {"reaction": "Y_Al–Y_Al(0) + e⁻ → Y_Al–Y_Al(-1)", "centre": "neutral", "energy_released_eV": {"HSE06": 0.14, "DD-r²SCAN": 0.66, "HISS": 0.59, "r²SCAN": 0.05}, "barrier_rests_on_an_extended_curve_in": "DD-r²SCAN", "barrier_on_the_curves_eV": {"DD-r²SCAN": 0.02, "HISS": 0.03}, "Marcus's_barrier_eV": {"HSE06": 0.14, "DD-r²SCAN": 0.02, "HISS": 0.03, "r²SCAN": 0.18}, "absorbed_light_that_frees_the_carrier_eV": {"HSE06": 1.06, "DD-r²SCAN": 1.68, "HISS": 1.61, "r²SCAN": 0.98}, "direct_multiphonon_cross_section_at_300_K_cm²": {"HSE06": 1e-16, "DD-r²SCAN": 1.5e-14, "HISS": 1.6e-14, "r²SCAN": 1.5e-17}, "its_range_among_the_hybrids_in_decades": 2.2, "in_HSE06": {"coupling_eV_per_u½Å": 0.07, "coupling_taken_at": "Y_Al–Y_Al(-1)", "Sommerfeld_factor_at_300_K": 1.0, "coefficient_at_300_K_cm³_per_s": 2.1e-09, "cross_section_cm²": {"150 K": 1.3e-17, "450 K": 2.7e-16}, "its_activation_energy_near_300_K_eV": 0.07}}, "hole_capture": {"reaction": "Y_Al–Y_Al(-1) + h⁺ → Y_Al–Y_Al(0)", "centre": "attractive", "energy_released_eV": {"HSE06": 5.46, "DD-r²SCAN": 5.99, "HISS": 6.03, "r²SCAN": 4.85}, "barrier_on_the_curves_eV": {"HSE06": "over 2.5", "DD-r²SCAN": "over 2.5", "HISS": "over 2.5", "r²SCAN": "over 2.5"}, "Marcus's_barrier_eV": {"HSE06": "over 2.5", "DD-r²SCAN": "over 2.5", "HISS": "over 2.5", "r²SCAN": "over 2.5"}, "emitted_light_eV": {"HSE06": 4.53, "DD-r²SCAN": 4.97, "HISS": 5.0, "r²SCAN": 3.92}, "its_width_at_0_K_eV": {"HSE06": 0.53, "DD-r²SCAN": 0.55, "HISS": 0.56, "r²SCAN": 0.53}, "doubts_on_the_cross_section": "In HSE06 the capture releases over three times its relaxation energy, where one vibration gives far too little, and other routes usually take over. An attractive centre often captures much faster through its hydrogen-like states.", "direct_multiphonon_cross_section_at_300_K_cm²": {"HSE06": "under 1e-24", "DD-r²SCAN": "under 1e-24", "HISS": "under 1e-24", "r²SCAN": "under 1e-24"}, "in_HSE06": {"coupling_eV_per_u½Å": 0.018, "coupling_taken_at": "Y_Al–Y_Al(0)", "Sommerfeld_factor_at_300_K": 16.0}}, "agreement_between_methods": {"the_level_lies": {"in the gap's upper half": "HSE06, DD-r²SCAN, HISS and r²SCAN"}, "the_lower_barrier_on_the_curves_is": {"the electron's": "HSE06, DD-r²SCAN, HISS and r²SCAN"}, "the_electron's_capture_is": {"not inverted": "HSE06, DD-r²SCAN, HISS and r²SCAN"}, "the_hole's_capture_is": {"inverted": "HSE06, DD-r²SCAN, HISS and r²SCAN"}, "range_of_λ_among_the_hybrids_as_percent_of_its_mean": 13}, "atoms_in_HSE06": {"orbital_that_takes_the_carrier": "By Löwdin's projections at x = 0.5 and one k-point, which can make like atoms differ, it has 32% on Y2 (mostly d), 26% on Y1 (mostly d) and 6% on Al1 (mostly p), and 5% on the half of the atoms that is furthest from the defect.", "bonds_and_near_distances_that_change_most_Å_from_0_to_-1": ["Y1–Y2 3.27 → 3.09", "N2–Y2 2.143 → 2.208", "N6–Y1 2.178 → 2.242", "N7–Y1 3.076 → 3.022", "N8–Al1 1.862 → 1.910", "Al3–N3 1.833 → 1.786", "N3–Y2 2.177 → 2.223"], "columns": "atom | place at x = 0, in Å from the defect's middle | move to x = 1, in Å | moments at x = 0 and 1, in μB | Bader charges likewise", "nearest_atoms": ["Y1 | 0.00 0.96 1.33 | -0.06 -0.06 -0.12 | 0.00 0.20 | 1.98 1.85", "Y2 | 0.00 -0.96 -1.33 | -0.07 0.04 0.02 | 0.00 0.25 | 1.98 1.73", "N1 | -1.82 -1.96 -1.84 | -0.01 -0.02 -0.02 | 0.00 0.01 | -2.35 -2.37", "N2 | 1.82 -1.97 -1.84 | -0.01 0.01 0.03 | 0.00 0.01 | -2.35 -2.38", "N3 | 0.00 -1.13 0.84 | 0.04 -0.11 0.05 | 0.00 0.04 | -2.21 -2.26", "N4 | -1.80 1.94 0.65 | -0.05 0.07 0.04 | 0.00 0.04 | -2.35 -2.40", "N5 | 1.80 1.94 0.65 | -0.01 -0.01 0.00 | 0.00 0.01 | -2.35 -2.37", "N6 | 0.00 0.90 3.50 | -0.01 -0.01 -0.06 | 0.00 0.01 | -2.36 -2.38", "N7 | 0.00 1.18 -1.74 | 0.04 0.06 -0.06 | 0.00 0.04 | -2.36 -2.44", "Al1 | -1.64 1.91 -1.20 | 0.02 -0.07 0.05 | 0.00 0.10 | 2.48 2.45", "Al2 | -3.18 -0.92 -1.16 | 0.05 0.04 0.04 | 0.00 0.06 | 2.48 2.46", "Al3 | 1.59 -1.88 1.38 | 0.03 -0.03 0.01 | 0.00 0.01 | 2.48 2.48", "N8 | -1.59 3.68 -1.77 | 0.00 -0.03 0.02 | 0.00 0.00 | -2.49 -2.48"]}, "curves_in_HSE06": {"columns": "x | Q in u½Å | the cell's energy in eV above its own minimum, of Y_Al–Y_Al(0) | of Y_Al–Y_Al(-1). Brackets mark a point that the curve leaves out, as one charge's electrons are changing their state there or before it, and a dash one that wasn't obtained.", "points": ["-1.92 | -4.00 | 2.597 | –", "-1.40 | -2.92 | 1.398 | –", "-0.92 | -1.91 | 0.598 | (1.435)", "-0.44 | -0.92 | 0.139 | 0.876", "0.00 | 0.00 | 0.000 | 0.504", "0.25 | 0.52 | 0.045 | 0.322", "0.50 | 1.04 | 0.181 | 0.156", "0.75 | 1.56 | 0.409 | 0.041", "1.00 | 2.08 | 0.728 | 0.000", "1.47 | 3.06 | 1.574 | 0.158", "1.90 | 3.97 | 2.658 | 0.612", "2.35 | 4.90 | 4.064 | 1.408", "2.81 | 5.87 | 5.844 | 2.606"]}, "host_crystal": {"primitive_cell_Å": ["3.1071 0.0000 0.0000", "-1.5536 2.6908 0.0000", "0.0000 0.0000 4.9789"], "supercell_matrix": [[-4, 0, 0], [1, -2, 2], [2, 5, 0]], "nearest_image_Å": 12.4, "means_over_directions_in_r²SCAN": {"optical_permittivity": 4.24, "static_permittivity": 8.23, "mean_longitudinal_optical_phonon_meV": 113}, "masses_of_one_band_and_valley_in_HSE06": {"electron": {"density_of_states": 0.3, "harmonic_mean": 0.3}, "hole": {"density_of_states": 1.6, "harmonic_mean": 0.64}}}, "notes_on_the_results": {"notes_with_values_in_HSE06_unless_they_name_another_method": ["In the search for starts this pair at 0 lay above its separated parts at every Fermi level, so there it isn't bound, and would last only while they can't move.", "When the lowest Y_Al–Y_Al(-1) was given a hole, it relaxed to a state 0.13 eV above the lowest Y_Al–Y_Al(0).", "In DD-r²SCAN and r²SCAN the carrier changes its orbital on the defect between the minima. The curves keep to one orbital, so barriers beyond that change are less sure."]}, "run_times": ["HSE06 relaxation and search for lower electronic states in our DFT code, 4 runs (160 atoms): 17 to 38 s each on one H100.", "HSE06 in our DFT code: both charges' relaxations, the points of both curves, and the searches for lower electronic states (160 atoms): 125 s on one H100.", "HSE06 relaxation of the perfect supercell, and band edges in the primitive cell, in our DFT code (160 atoms): 16 s on one H200.", "HSE06 electron–phonon couplings with the band edges in our DFT code (160 atoms): 86 s on one H100.", "DD-r²SCAN in our DFT code: both charges' relaxations, the points of both curves, and the searches for lower electronic states (160 atoms): 163 s on one H100.", "DD-r²SCAN relaxation of the perfect supercell, and band edges in the primitive cell, in our DFT code (160 atoms): 17 s on one H200.", "HISS in our DFT code: both charges' relaxations, the points of both curves, and the searches for lower electronic states (160 atoms): 190 s on one H100.", "HISS relaxation of the perfect supercell, and band edges in the primitive cell, in our DFT code (160 atoms): 34 s on one H200.", "r²SCAN in our DFT code: both charges' relaxations, the points of both curves, and the searches for lower electronic states (160 atoms): 424 s on 32 vCPUs (Intel Xeon 6975P-C).", "r²SCAN relaxation of the perfect supercell, and band edges in the primitive cell, in our DFT code (160 atoms): 12 s on one H200."]}